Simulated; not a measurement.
{"property": "binding energies and charge levels of a defect pair", "host": "In₀.₅Ga₀.₅As, with In and Ga in alternate (001) planes (the real alloy is mostly random)", "formula": "InGaAs2", "space_group": "P-4m2", "defect": "Zn on a site of Ga next to a vacancy of As", "symbol": "Zn_Ga–v_As", "method": "The defects' values and the gaps are calculated by DFT, and not measured. The main ones are the hybrid HSE06's, with r²SCAN's beside them where those were obtained. The program is the DFT code, a plane-wave PAW code, at 420 eV, with one mean-value k-point in each supercell. In every functional the cell is held at r²SCAN's lattice, and the host's sites and the distances between them are r²SCAN's. At each charge r²SCAN relaxed many starts in the small cell (sites, bonds made or broken, spins and random moves), and the best of those in the main cell. HSE06 then relaxed the best few at the charges that might be stable, with further starts where a carrier might settle on one atom. In the main cell the lowest states' energies add r²SCAN's change from that k-point to a 2×2×2 mesh. Charged cells have Kumagai and Oba's correction (Phys. Rev. B 89, 195205), by our own code, with the static permittivity. Band edges are the perfect crystal's in the same functional, a hybrid's from a coarse mesh plus r²SCAN's change to a fine one, and they aren't shifted to the measured gap. As a check of the size, r²SCAN's lowest structures were relaxed again in the large cell. There is no spin–orbit coupling, dispersion term or vibrational energy. Each run's spin is collinear and fixed. Open shells with no net spin were tried only on dangling bonds in a covalent crystal, or where some moments had turned over by themselves. Holes on separate anions were mostly tried only with parallel spins, so their net spin is undecided.", "known_error": "Against 60 measured levels of pairs, most of them in Si and none a deep one in an oxide, this method's HSE06 missed by 0.09 eV on average and by at most 0.42, so close levels or spins may be in the wrong order, and 14 of the 60 came out metastable or at or beyond a band's edge. Against 18 measured binding energies HSE06 missed by 0.21 eV on average and by at most 0.74, nearly always binding too strongly. Other functionals' values weren't checked against measurements. Levels in wide-gap oxides and nitrides are probably less sure, since they move with the share of exact exchange. The large cell moved about 95% of r²SCAN's levels and bindings by 0.09 eV or less, though it tends to move a layered host's further. Searching 61 defects again, with three times the random moves, found a lower state in HSE06 for 5 of them, by 0.2 to 0.5 eV, and at 7 of 183 stable charges.", "definitions": "The two parts are nearest neighbours of their kinds of site, and an interstitial lies beside its partner or on an atom beside it. A binding energy is the separate parts' energy less the pair's, so it's positive where they attract. At a fixed charge the parts share it in the cheapest way that their counted states allow, which may leave a hole (h⁺) or an electron (e⁻) to the crystal. At a given Fermi level each has its own stable charge, and electrons come and go at that level. A neutral defect is the lowest of its neutral state and its charged ones with their carriers given to the crystal, at the band's edge or self-trapped. Each charge has the lowest sites, shape and spin that were found for it, so a level may join states on unlike sites. Levels are thermodynamic. Stable charges, structures and unlabelled values are HSE06's. A level at or just beyond an edge is of a localised state, and may lie inside the real gap, above all where HSE06's is too narrow. Another functional's values are for the same charges, from its own valence band, and may lie outside its own gap. They're left out where no such state was obtained in it, or its lowest isn't counted. A state isn't counted if a carrier has over 30% of its weight spread on the far half of the atoms, so shallow, hydrogen-like levels are missing, and such a donor or acceptor shows as charged across the gap. Nor is one in which the host breaks down at an extreme charge, by joining its anions with more holes than the parts bring or by further atoms leaving their sites, though most that have a milder charge's shape do count, as do most pairs with v_O at +2. Such states weren't searched in full. A state's energy is its cell's less the perfect cell's, with its electrons exchanged at the valence band's top and no reservoir for its atoms. Its nearest atoms are in Å from its middle. An atom's moment is the spin in its share of the cell, which can be a neighbour's dangling bond's. A small v is a vacancy.", "notes_with_values_in_HSE06_unless_they_name_another_method": [], "band_gap_eV": {"HSE06": 0.63, "r2SCAN": 0.29}, "binding_energies": {"at_fixed_charge": [{"reaction": "Zn_Ga(-1) + v_As(+1) + 2 h⁺ → Zn_Ga–v_As(+2)", "binding_eV": {"HSE06": 0.75}}, {"reaction": "Zn_Ga(-1) + v_As(+1) → Zn_Ga–v_As(0)", "binding_eV": {"HSE06": 0.67, "r2SCAN": 0.63, "r2SCAN_in_the_large_cell": 0.63}}], "by_fermi_level_in_HSE06": [{"fermi_level": "the valence band's top", "reaction": "Zn_Ga(-1) + v_As(+1) → Zn_Ga–v_As(+2) + 2 e⁻", "binding_eV": {"HSE06": 0.75}}, {"fermi_level": "mid-gap", "reaction": "Zn_Ga(-1) + v_As(+1) → Zn_Ga–v_As(0)", "binding_eV": {"HSE06": 0.67}}, {"fermi_level": "the conduction band's bottom", "reaction": "Zn_Ga(-1) + v_As(+1) → Zn_Ga–v_As(0)", "binding_eV": {"HSE06": 0.67}}], "between_neutral_defects_in_HSE06": {"binding_eV": {"HSE06": 1.3}, "with_their_carriers_in_the_crystal": ["Zn_Ga(-1)", "v_As(+1)"]}}, "stable_charges_in_HSE06": [2, 0], "charge_transition_levels": [{"transition": "(+2/0)", "above_valence_band_eV": {"HSE06": 0.04, "r2SCAN": -0.22, "r2SCAN_in_the_large_cell": -0.22}, "below_conduction_band_in_HSE06_eV": 0.59}], "levels_of_metastable_charges_between": [{"transition": "(+2/+1)", "above_valence_band_eV": {"HSE06": 0.33, "r2SCAN": 0.02}, "below_conduction_band_in_HSE06_eV": 0.3}], "parts_alone": {"Zn_Ga": {"stable_charges_in_HSE06": [-1], "charge_transition_levels": []}, "v_As": {"stable_charges_in_HSE06": [1], "charge_transition_levels": []}}, "states": [{"method": "HSE06, with r²SCAN's change to the finer mesh in its energy", "charge": 2, "stable_for_fermi_levels_eV": [0.0, 0.04], "net_spin_μB": 0, "structure": "One Zn lies 0.56 Å from a 4-fold site of Ga, with 3 As at 2.40 to 2.42 Å. A 4-fold site of As is empty, 3.04 Å from the Zn.", "energy_eV": {"HSE06": 5323.914}, "of_which_Kumagai_Oba_correction_eV": 0.198, "nearest_atoms": ["Zn 1.28 0.00 0.83", "As 2.98 0.00 -0.87", "As 0.78 -2.10 1.91", "As 0.78 2.10 1.91", "Ga -3.87 0.00 0.88", "In -1.26 2.49 -2.74", "In -1.26 -2.49 -2.74"]}, {"method": "HSE06, with r²SCAN's change to the finer mesh in its energy", "charge": 1, "stable_for_fermi_levels_eV": null, "net_spin_μB": 1, "structure": "One Zn lies 0.51 Å from a 4-fold site of Ga, with 3 As at 2.41 to 2.42 Å. A 4-fold site of As is empty, 2.99 Å from the Zn. Its largest moments, in μB, are 0.27 on In and 0.27 on In.", "energy_eV": {"HSE06": 5324.245}, "of_which_Kumagai_Oba_correction_eV": 0.015}, {"method": "HSE06, with r²SCAN's change to the finer mesh in its energy", "charge": 0, "stable_for_fermi_levels_eV": [0.04, 0.63], "net_spin_μB": 0, "structure": "One Zn lies 0.51 Å from a 4-fold site of Ga, with 3 As at 2.41 to 2.42 Å. A 4-fold site of As is empty, 2.99 Å from the Zn. Of the host's other atoms, these have drawn together: In–In from 4.15 to 3.06 Å.", "energy_eV": {"HSE06": 5323.991}, "of_which_Kumagai_Oba_correction_eV": 0, "nearest_atoms": ["Zn 0.00 -1.26 -0.81", "In -1.53 1.25 2.30", "In 1.53 1.25 2.30", "As 0.00 -3.00 0.86", "As 2.09 -0.81 -1.93", "As -2.09 -0.81 -1.93", "Ga 0.00 3.79 -0.82"]}, {"method": "HSE06, with r²SCAN's change to the finer mesh in its energy", "charge": -1, "stable_for_fermi_levels_eV": null, "net_spin_μB": 1, "structure": "One Zn lies 0.49 Å from a 4-fold site of Ga, with 3 As at 2.41 to 2.42 Å. A 4-fold site of As is empty, 2.97 Å from the Zn. Of the host's other atoms, these have drawn together: In–In from 4.15 to 3.02 Å. Its largest moments, in μB, are 0.39 on Ga.", "energy_eV": {"HSE06": 5325.117}, "of_which_Kumagai_Oba_correction_eV": 0.138}, {"method": "HSE06, with r²SCAN's change to the finer mesh in its energy", "charge": -2, "stable_for_fermi_levels_eV": null, "net_spin_μB": 0, "structure": "One Zn lies 0.47 Å from a 4-fold site of Ga, with 3 As at 2.42 Å. A 4-fold site of As is empty, 2.96 Å from the Zn. Of the host's other atoms, these have drawn together: In–In from 4.15 to 2.95 Å.", "energy_eV": {"HSE06": 5326.337}, "of_which_Kumagai_Oba_correction_eV": 0.422}], "search": {"charges_tried": [-2, -1, 0, 1, 2, 3, 4], "r2SCAN_relaxations_in_the_small_cell": 283, "r2SCAN_relaxations_in_the_main_cell": 71, "HSE06_relaxations": 8}, "host_crystal": {"lattice": "relaxed in r²SCAN", "primitive_cell_Å": ["4.1527 0.0000 0.0000", "0.0000 4.1527 0.0000", "0.0000 0.0000 5.9236"], "atoms_Å": ["In 0.0000 0.0000 0.0000", "Ga 2.0764 2.0764 2.9618", "As 0.0000 2.0764 1.5987", "As 2.0764 0.0000 4.3249"], "static_permittivity_in_r2SCAN_xx_yy_zz": [13.7, 13.7, 13.3], "supercells": {"small": {"atoms": 64, "nearest_image_Å": 11.7}, "main": {"atoms": 216, "nearest_image_Å": 17.6, "matrix": [[3, -3, 0], [3, 3, 0], [0, 0, 3]], "k_point": [0.23, -0.23, -0.25]}, "large": {"atoms": 408, "nearest_image_Å": 24.2}}}, "run_times": ["search of many r²SCAN relaxations, four at a time, in the small cell, 12 runs (63 to 64 atoms): 1,210 to 3,716 s each on 16 vCPUs (AMD EPYC, Intel Xeon).", "r²SCAN relaxation, in the main cell, 74 runs: 7 to 19 s each on one H100.", "HSE06 band edges, in the primitive cell (4 atoms): 13 s on 32 vCPUs (AMD EPYC).", "r²SCAN band edges, in the primitive cell, 2 runs (4 atoms): 5 to 14 s each on 32 vCPUs (AMD EPYC).", "HSE06 relaxation, in the main cell, 9 runs: 20 to 51 s each on one H100.", "r²SCAN single point, in the main cell on 2×2×2 k-points, 12 runs: 12 to 23 s each on one H100.", "r²SCAN single point, in the main cell, 5 runs: 5 to 9 s each on one H100.", "r²SCAN relaxation, in the large cell, 3 runs: 15 to 20 s each on one H100."]}